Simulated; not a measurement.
{"step": "C2* → 2 C*", "face": "Co(0001)", "about": "Part of a network of reactions for the thermal atomic layer deposition of Co on itself. The slab was cut from the crystal at rev-vdW-DF2's lattice (a = 2.478, c = 4.003 Å), and is 6.0 Å thick, with its lowest 50% of atoms held. It's a magnet in rev-vdW-DF2, with up to 1.7 μB on an atom, and the learned potentials that proposed its structures take no spin. In rev-vdW-DF2's tests of this slab with Cl, CO and an adatom, a finer k-mesh than the energies' moved an energy of adsorption by up to 0.02 eV (1.2%), a wider cell (where the site was the same) by 0.01 eV (0.7%), and more held layers by 0.02 eV (0.9%), where the percentages are of those energies' mean size. r²SCAN+rVV10 makes the clean slab a stronger magnet than rev-vdW-DF2 does (1.80 μB an atom against 1.67), and can stand apart on it: counted from CH₄ and H₂, it puts a C atom 0.67 eV higher, against at most 0.13 on the pure metals without spin.", "method": "Plane-wave PAW DFT in our DFT code. rev-vdW-DF2 made the structures and vibrations, from starts that learned potentials proposed, and r²SCAN+rVV10, optB88-vdW and RPBE are single points on those structures. optB88-vdW is close kin to rev-vdW-DF2, so their agreement shows little, and RPBE has no dispersion, so it binds large fragments too weakly. A star marks what is adsorbed. Each fragment is alone in its cell on a clean face, where a film that grows is crowded and rough. Energies are electronic, with no zero-point energy unless they say so. The slab is Co64, with its lowest 32 atoms held, in a cell of 0.85 nm² by 20 Å, with a dipole correction. Its k-mesh is 2×2 shifted for structures and 3×3 shifted for energies, which are extrapolated from a Gaussian smearing of 0.2 eV. Each energy had a search for lower electronic states. rev-vdW-DF2's also tested for a magnet, and the other methods have spin only where it found one. Wavenumbers are with the slab held still, so by the reduced mass the stretch of a bond to one of its atoms is too low, by up to about half where that atom is much the lighter. Reactants and products are each at their lowest found, and apart, from runs that aren't among those timed here. Atoms count as bonded within 1.22 times the sum of their covalent radii plus 0.1 Å, and hollows of different stacking aren't told apart.", "search": "The learned potential PET-MAD began 18 scans and 40 guesses with the bonds half made, and refined the lowest, which it also tried at 24 other places. Another learned potential climbed from 32 copies of the lowest tops. DFT tried 2 of the lowest paths, and a lower one may exist. Moves between sites and conformers are taken to be faster than the step. One calculator jumped between all these structures, which is the likely cause of any warning on its trajectory's energy.", "known_errors": ["Against 15 barriers of small molecules on Ru, Rh, Ir and NiAl, derived from measurements (three are those of functionals that match molecular beams, one of them RPBE), the mean absolute error was 0.41 eV (46% of the mean size) in rev-vdW-DF2, 0.50 (55%) in r²SCAN+rVV10, 0.35 (39%) in optB88-vdW and 0.16 (18%) in RPBE. On average rev-vdW-DF2 put the 7 from the gas 0.56 eV (77%) too low, the 5 splittings on the surface 0.29 eV (31%) too low and the 3 recombinations 0.28 eV (22%) too high. In rev-vdW-DF2, 29 differences between them of over 0.2 eV (0.87 on average) were 58% off, and 86% had the right sign. So rev-vdW-DF2 missed our pass mark (0.2 eV and 25%, with differences under 50% off and 85% right in sign). RPBE met it. Trends between faces are barely tested. No measured case had a halogen, a precursor or a large ligand, or was on Mo or a silicide.", "No measured case had B, Si, P, a bare cluster or a C–C scission, and the error in an energy of formation grows with each atom.", "A random 162 steps were searched again on PET-MAD alone, about three times as hard and from another seed. In rev-vdW-DF2 its top was over 0.1 eV lower (about 14% of a typical barrier) in 24, and that much higher in 11. Only 10 of the lower ones were converged saddles that lead to the products, and those were at most 0.5 eV lower.", "As a test of the program alone, VASP made r²SCAN+rVV10 single points on the same structures for 1099 steps of smaller fragments without spin. Its barriers differed from our DFT code's by a mean 0.004 eV (0.6% of their mean size), and by at most 0.03."], "outcome": "The top is a saddle that was converged on DFT's forces, with a negative curvature along its mode. DFT relaxations from its two sides gave the structures before and after it. Those could stop at 0.05 eV/Å, so either may be a shelf and no true minimum.", "top_above_the_reactants_eV": {"rev-vdW-DF2": 1.45, "r²SCAN+rVV10": 2.15, "optB88-vdW": 1.49, "RPBE": 1.64, "range": "0.70 eV, 42% of their mean size (0.70 eV without RPBE)"}, "reaction_energy_eV": {"rev-vdW-DF2": 0.29, "r²SCAN+rVV10": 1.29, "optB88-vdW": 0.31, "RPBE": 0.58, "range": "1.00 eV, 162% of their mean size (1.00 eV without RPBE)", "signs": "agree"}, "rates": {"about": "By transition-state theory, at kT/h over the highest in free energy of the top and the two sides, with no tunnelling, diffusion or count of equivalent paths. Where two fragments meet, a constant is per site, and is to be multiplied by both coverages. The adsorbate's atoms vibrate harmonically on a rigid slab, with imaginary modes and those under 50 cm⁻¹ raised to that, which understates the entropy of what is loosely bound.", "°C": [200, 300, 400], "forward": {"rev-vdW-DF2_zero_point_change_to_the_top_eV": -0.06, "rev-vdW-DF2_prefactor_over_the_top_at_300_°C_per_s": "8.2e+12", "log10_rate_constant_per_s": {"rev-vdW-DF2": [-2.0, 0.7, 2.5], "r²SCAN+rVV10": [-9.4, -5.5, -2.7], "optB88-vdW": [-2.4, 0.3, 2.2], "RPBE": [-4.0, -1.0, 1.1], "range": [7.4, 6.2, 5.2], "range_without_RPBE": [7.4, 6.2, 5.2]}}, "backward": {"rev-vdW-DF2_zero_point_change_to_the_top_eV": -0.04, "rev-vdW-DF2_prefactor_over_the_top_at_300_°C_per_s": "1.3e+13", "log10_rate_constant_per_s": {"rev-vdW-DF2": [1.1, 3.2, 4.8], "r²SCAN+rVV10": [4.3, 5.9, 7.0], "optB88-vdW": [0.9, 3.1, 4.6], "RPBE": [2.2, 4.2, 5.5], "range": [3.4, 2.8, 2.4], "range_without_RPBE": [3.4, 2.8, 2.4]}}}, "in_rev-vdW-DF2": {"apart": {"C2*": "C to 3 Co (×2)", "C*": "C to 3 Co"}, "along_the_path": {"before": {"eV_against_the_top_on_the_structures_mesh": -1.44, "parting_C1–C2_Å": 1.34, "bonded": "C to 3 Co (×2)"}, "top": {"eV_against_the_top_on_the_structures_mesh": 0.0, "parting_C1–C2_Å": 1.9, "bonded": "C to 3 Co (×2)"}, "after": {"eV_against_the_top_on_the_structures_mesh": -0.86, "parting_C1–C2_Å": 2.86, "bonded": "C to 3 Co (×2)"}}, "at_the_top": {"bonds_to_the_slab_Å": {"C1–Co(s)": [1.78, 1.8, 1.91], "C2–Co(s)": [1.78, 1.8, 1.93]}, "own_bonds_Å": {"C1–C2": 1.9}, "bader_charge_e": -1.05, "bader_charges_e": {"C1": -0.52, "C2": -0.52}, "work_function_eV": {"clean": 5.21, "with_it": 5.41}, "d_band_centre_of_the_bonded_atoms_when_clean_eV": -1.39, "moment_of_the_cell_μB": {"clean": 106.89, "with_it": 103.2}, "largest_move_of_a_slab_atom_Å": 0.21, "wavenumbers_cm-1": "464i 234 509 519 551 567", "structure_Å": "C1 0.00 0.00 1.06; C2 0.95 -1.65 1.06; Co(s) -1.38 -0.49 0.06; Co(s) -0.05 1.67 0.14; Co(s) 1.35 -0.33 -0.09; Co(s) -0.14 -2.62 0.05; Co(s) 2.38 -2.54 0.14"}}, "doubts": ["Some of these results are doubtful; see the notes after them."], "notes_on_the_results": {"doubts": ["The top changes the cell's moment by -3.7 μB in rev-vdW-DF2, but by -1.7 in r²SCAN+rVV10, so their magnetic states may differ."]}, "run_times": ["a search for a fragment's poses with the learned potential PET-MAD (66 atoms): 115 s on 16 vCPUs (Intel Xeon).", "a search for a step's saddles with the learned potential PET-MAD (66 atoms): 330 s on 16 vCPUs (AMD EPYC).", "rev-vdW-DF2 search for a saddle and its ends in our DFT code, with the learned potential PET-MAD choosing the steps (66 atoms): 2,109 s on 16 vCPUs (Intel Xeon).", "rev-vdW-DF2 relaxation of a slab in our DFT code (64 atoms): 82 s on 16 vCPUs (Intel Xeon).", "rev-vdW-DF2 single point on a slab in our DFT code, with a search for lower electronic states, 3 runs (64 to 66 atoms): 163 to 378 s each on 16 vCPUs (AMD EPYC, Intel Xeon).", "r²SCAN+rVV10 single point on a slab in our DFT code, with a search for lower electronic states, 2 runs (64 to 66 atoms): 273 to 754 s each on 16 vCPUs (AMD EPYC, Intel Xeon).", "optB88-vdW single point on a slab in our DFT code, with a search for lower electronic states, 2 runs (64 to 66 atoms): 120 to 156 s each on 16 vCPUs (AMD EPYC).", "RPBE single point on a slab in our DFT code, with a search for lower electronic states, 2 runs (64 to 66 atoms): 134 to 286 s each on 16 vCPUs (Intel Xeon).", "searches for saddles and their ends with a learned potential, and not DFT (66 atoms): 16 s on one shared H100.", "rev-vdW-DF2 force constants of an adsorbate by finite differences in our DFT code (66 atoms): 647 s on 16 vCPUs (Intel Xeon)."]}